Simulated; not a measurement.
{"formula": "C15H16FeO2", "space_group": "P2_1", "property": "band gap", "method": {"name": "HSE06, without phonons or spin–orbit coupling, but for the values that name the coupling", "program": "dft", "known_error": "In our tests on crystals of molecules or rare-gas atoms, HSE06's gap was 2 to 4.6 eV narrower than our G₀W₀'s and 3.8 narrower than one measured band gap, though 0.3 above one edge of absorption."}, "notes": ["If this gap lies between the filled and the empty d levels of Fe, HSE06 may overstate it, since in pyrite it sets such levels over 1 eV farther apart than GW does (Zhang and Jiang, 2021, Front. Chem. 9, 747972).", "Coordinates of k are in the reciprocal axes of the conventional cell."], "values": {"band_gap_eV": 4.91, "gap_type": "indirect, but nearly direct", "valence_top_at": "zone-boundary point k = (0, 0, 0.5)", "conduction_bottom_at": "zone-boundary point k = (0.5, 0, −0.5)", "least_direct_gap_eV": 4.92, "least_direct_gap_at": "zone-boundary point k = (0.5, 0, −0.5)", "band_gap_with_spin_orbit_eV": 4.87}, "structure": {"cell": {"a": 5.629, "b": 12.446, "c": 8.517, "beta": 99.05}, "sites": [["Fe", "2a", 0.1299, 0.0006, 0.1172], ["H", "2a", 0.0399, 0.5262, 0.5927], ["H", "2a", 0.0554, 0.6959, 0.7919], ["H", "2a", 0.0381, 0.8355, 0.3689], ["H", "2a", 0.1094, 0.0623, 0.803], ["H", "2a", 0.1435, 0.7738, 0.0955], ["H", "2a", 0.1456, 0.8293, 0.5752], ["H", "2a", 0.1685, 0.6527, 0.3685], ["H", "2a", 0.2783, 0.3703, 0.8897], ["H", "2a", 0.3078, 0.5478, 0.0769], ["H", "2a", 0.2765, 0.4645, 0.4299], ["H", "2a", 0.384, 0.8933, 0.9075], ["H", "2a", 0.3528, 0.1958, 0.0801], ["H", "2a", 0.3813, 0.67, 0.5417], ["H", "2a", 0.3905, 0.3521, 0.3389], ["H", "2a", 0.3758, 0.5282, 0.7963], ["H", "2a", 0.4631, 0.9793, 0.6594], ["C", "2a", 0.0571, -0.0017, 0.8759], ["C", "2a", 0.08, 0.847, 0.0346], ["C", "2a", 0.092, 0.14, 0.2363], ["C", "2a", 0.0996, 0.05, 0.3408], ["C", "2a", 0.1458, 0.3975, 0.9597], ["C", "2a", 0.1599, 0.4913, 0.0576], ["C", "2a", 0.2054, 0.909, 0.933], ["C", "2a", 0.196, 0.8195, 0.4574], ["C", "2a", 0.2986, 0.7089, 0.4312], ["C", "2a", 0.3094, 0.1406, 0.1694], ["C", "2a", 0.3212, 0.9943, 0.3387], ["C", "2a", 0.4024, 0.8967, 0.4347], ["C", "2a", 0.4411, 0.4246, 0.4088], ["C", "2a", 0.4519, 0.0512, 0.2334], ["C", "2a", 0.4977, 0.7302, 0.3359], ["O", "2a", 0.3984, 0.1675, 0.7379], ["O", "2a", 0.4451, 0.3349, 0.658]], "relaxed_in": "r²SCAN+rVV10", "starting_structure": "a measured one from the Crystallography Open Database"}, "ground_state": {"method": "r²SCAN+rVV10", "program": "dft", "energy_above_hull_meV_per_atom": 181, "band_gap_eV": 3.19, "magnetic_order": "none"}, "notes_on_the_results": {"notes": ["The gap with spin–orbit coupling is HSE06's, less the 0.04 eV that the coupling takes from the gap in r²SCAN on this structure.", "The remaining notes are on the crystal's structure and ground state.", "Its volume ends 7% smaller than in the measured structure from which it began. The calculation leaves out thermal and zero-point expansion."]}, "run_times": {"this_property": ["HSE06 single point with band energies (68 atoms, 12 k-points, bands at 8 k-points): 42 s on 16 vCPUs (AMD EPYC).", "r²SCAN single point, 2 runs (68 atoms): 20 s (84 k-points) and 22 s (16 k-points) on 16 vCPUs.", "r²SCAN single point with band energies, 2 runs (68 atoms, 16 k-points): 16 s (bands at 34 k-points) and 67 s (bands at 72 k-points) on 16 vCPUs.", "r²SCAN+SOC single point with band energies (68 atoms, 16 k-points, with a search for the band edges over many further k-points): 3.3 min on 16 vCPUs (Intel Xeon).", "Together these used 97 vCPU-minutes.", "Of these, the runs added for a study of the band edges with spin–orbit coupling (methods run: r²SCAN, r²SCAN+SOC) used 86 vCPU-minutes.", "A calculation may also rest on runs that weren't added for it."]}}